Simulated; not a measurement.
{"material": "amorphous SiO₂/largely crystalline HfO₂ with an oxide layer of 75% B and 25% Tm", "family": "dipole layers between amorphous silica and largely crystalline hafnia", "design": {"dopant": "Tm", "codopant": "B", "share": 75}, "added_cations_1e14_per_cm2": {"B": 5.44, "Tm": 1.81}, "method": "Learned potentials made this structure. NEP89 quenched the two films, and PET-MAD relaxed them, and then, with every mass set to 25 u, melted the middle of the stack at 5000 K, held it at 3200 K for 4.5 ps, cooled it to 1400 K in 9 ps and then to 100 K, and relaxed it. r²SCAN in our DFT code at 500 eV (PAW, Γ point, dipole correction) then relaxed it for up to 12 steps, towards 0.12 eV/Å. Atoms tagged 0 stayed where the potentials put them, and those tagged 2 moved as one body. The undoped stacks' and crystalline oxides' values were calculated beforehand in our DFT code, with the same PAW files. A threshold shift is the vacuum step of a blank, which is the same stack with a layer of HfO₂, less this stack's. The learned potential is poor for open 4f shells, so it melted Lu in place of Tm, and only the DFT relaxation tells the two apart. There Tm is trivalent, with its 4f electrons held in the core, so their levels are left out of the gap.", "check_against_measurements": "This method missed its check: for six elements, differences between mean shifts were 0.32 V off, where 0.25 was allowed and predicting no change gives 0.44. That supports a large change's direction, and not its size. The other quantities are unchecked. No measured shift was compared for B. No measured shift was compared for Tm.", "limits": "There is no silicon channel, gate metal or fixed charge, and the layer was put at the interface by hand. The potentials have no explicit long-range electrostatics. PET-MAD's energies favour large dipoles more than r²SCAN's do, so it probably exaggerates differences between layers. The slab's free faces can set its gap. The melt's height is fixed by an assumed volume for each oxide, which the added thickness mostly repeats.", "note": "This is one small glass. Its step scatters from glass to glass by 0.6 to 1.2 V, depending on the layer, so only the mean of many is a prediction. A state's shares are as our DFT code divides it among the atoms, and another division would give other shares.", "caution": "Some of these results are doubtful; see the notes after them.", "zero_of_the_shifts": "The blank only adds HfO₂ to HfO₂, which should shift nothing, yet its vacuum step lies 0.26 ± 0.05 V from that of the stack with no layer, for an unknown cause. So the zero of these shifts is unsure by about that much, and those from the blank were mostly more negative than the measured ones. This layer's mean shift is negative from the blank and positive from the stack with no layer, so the calculation doesn't show which way it moves a threshold.", "threshold_shift_of_all_cells_V": {"mean": -0.228, "standard_error": 0.086, "cells": 127, "mean_from_the_stack_with_no_layer": 0.036}, "r2SCAN": {"vacuum_step_hafnia_less_silica_eV": -2.048, "slab_gap_eV": 4.231, "highest_filled_state_shares": {"O": 0.95, "Si": 0.03, "Hf": 0.01, "Tm": 0.01, "B": 0.0}, "lowest_empty_state_shares": {"O": 0.39, "Si": 0.0, "Hf": 0.61, "Tm": 0.0, "B": 0.01}, "threshold_shift_V": 0.193, "largest_force_left_eV_per_angstrom": 0.062, "dopants": {"B": {"effective_coordination_number": 3.1, "oxygen_bond_angstrom": 1.396, "share_of_its_oxygens_on_Si": 0.0, "share_of_its_oxygens_on_Hf": 0.82}, "Tm": {"effective_coordination_number": 4.47, "oxygen_bond_angstrom": 2.168, "share_of_its_oxygens_on_Si": 0.38, "share_of_its_oxygens_on_Hf": 0.5}}, "Si_O_Si_bridges": 46, "oxygens_on_one_Si": 4, "O_O_bonds": 0}, "structure_from_the_learned_potentials": {"cell_angstrom": [10.5, 10.5, 29.0], "elements": "O O O O O O O O O O Si O O Si O Si O Si Si Si O O Si O Si Si O O O O O O O O O Si Si Si Si O O O O Si Si Si Si O O O O O O Si O Si Si Si O Si Si O O O Si O O O O O O O Hf O O Hf O O O Hf Hf O Hf O Hf Hf Hf Hf O Hf O O Hf O O O Hf Hf Hf O O O O O O O O O O O O Hf Hf O Hf Hf O O O Hf O O Hf O O O O O Hf O O O O O O Hf O O Hf O O O O Hf Tm O B O O B O O B B O B B Tm O O O O O O", "tags": "00000010100110011001011100111000000101111111001101010010101110101011111111121122221111221121212211222221111222121122121111112121212212212211222211111111111111111111", "positions_angstrom": [[5.554, 1.892, 6.364], [6.562, 4.452, 5.856], [10.26, 9.547, 7.802], [0.335, 1.472, 8.92], [4.855, 10.169, 7.729], [3.696, 0.195, 5.388], [9.735, 4.608, 11.569], [0.95, 10.071, 5.475], [1.347, 9.016, 12.644], [6.982, 8.707, 7.83], [5.445, 3.518, 6.658], [2.044, 0.689, 15.259], [4.485, 0.662, 11.702], [2.313, 3.588, 6.292], [0.058, 5.784, 8.067], [3.588, 7.171, 9.887], [2.054, 4.809, 12.596], [0.138, 5.9, 6.453], [1.889, 1.726, 8.524], [2.812, 8.404, 12.744], [4.656, 7.613, 8.634], [2.143, 7.092, 9.133], [1.489, 5.901, 13.625], [8.022, 3.713, 9.672], [2.177, 0.62, 5.848], [10.296, 10.442, 9.13], [7.266, 4.129, 12.147], [1.845, 1.016, 11.986], [9.092, 2.188, 11.499], [8.821, 9.131, 5.771], [3.919, 3.954, 6.201], [5.776, 3.847, 8.248], [0.394, 7.495, 6.103], [2.238, 0.575, 7.457], [6.264, 9.827, 5.588], [5.788, 10.15, 11.608], [7.304, 8.705, 6.216], [3.214, 1.544, 11.239], [0.89, 6.082, 9.416], [0.097, 6.544, 13.096], [8.828, 0.096, 9.805], [6.412, 5.684, 10.247], [3.463, 8.165, 11.237], [2.728, 4.578, 11.144], [7.601, 5.665, 6.298], [6.919, 4.729, 9.052], [8.642, 0.664, 11.322], [3.683, 9.257, 13.807], [7.612, 5.646, 7.921], [3.784, 5.698, 10.584], [9.173, 5.46, 5.852], [7.24, 8.062, 15.116], [2.057, 3.175, 7.84], [10.387, 9.056, 6.259], [0.801, 9.812, 10.234], [5.102, 0.3, 6.244], [6.783, 5.679, 11.85], [5.566, 8.991, 8.594], [1.513, 4.707, 10.055], [0.81, 10.259, 11.799], [8.509, 3.629, 11.222], [7.103, 7.134, 5.762], [5.622, 6.138, 12.798], [1.957, 2.213, 5.426], [9.689, 6.208, 11.8], [1.336, 4.87, 5.942], [5.791, 9.478, 10.117], [8.143, 6.635, 12.002], [3.444, 3.147, 11.381], [10.39, 6.825, 10.468], [2.959, 1.407, 9.661], [7.106, 0.606, 11.728], [3.859, 10.371, 15.572], [8.321, 9.62, 19.834], [8.599, 6.833, 19.797], [1.356, 7.177, 22.08], [6.523, 7.231, 18.298], [4.667, 8.638, 16.216], [8.355, 5.811, 23.555], [10.106, 4.512, 23.184], [4.858, 1.928, 22.082], [4.858, 5.808, 23.552], [10.242, 5.467, 19.476], [8.392, 1.636, 19.951], [4.654, 2.692, 17.88], [8.393, 8.183, 18.272], [6.604, 9.76, 23.182], [6.608, 4.515, 23.182], [4.951, 4.286, 19.265], [6.618, 0.326, 19.39], [6.604, 8.288, 21.79], [2.638, 2.916, 16.021], [1.355, 1.926, 22.084], [10.005, 4.041, 17.851], [1.354, 8.617, 23.605], [8.354, 0.559, 23.559], [4.573, 7.91, 18.079], [10.032, 0.116, 19.552], [10.104, 9.762, 23.182], [3.106, 3.037, 21.798], [10.106, 3.038, 21.796], [8.352, 8.617, 23.602], [4.859, 3.368, 23.609], [1.276, 4.192, 20.179], [1.344, 9.739, 20.042], [4.719, 6.775, 19.989], [9.73, 1.286, 17.818], [4.852, 0.558, 23.554], [10.106, 8.288, 21.792], [3.106, 8.289, 21.792], [6.584, 1.926, 18.042], [8.355, 7.176, 22.077], [3.118, 5.471, 19.374], [1.315, 5.675, 18.106], [4.855, 7.176, 22.078], [3.107, 4.512, 23.184], [1.469, 1.797, 19.83], [1.356, 5.807, 23.553], [7.193, 4.614, 17.651], [6.562, 5.577, 19.477], [1.203, 5.32, 15.093], [0.426, 2.279, 16.026], [1.236, 4.275, 16.712], [1.276, 7.208, 19.944], [8.356, 3.369, 23.609], [3.689, 0.818, 17.598], [10.103, 5.759, 21.597], [6.599, 5.902, 15.73], [8.356, 1.925, 22.084], [4.774, 1.572, 19.87], [1.355, 3.366, 23.612], [3.098, 0.51, 21.598], [2.659, 3.435, 18.51], [3.106, 5.761, 21.598], [10.101, 0.51, 21.599], [3.241, 0.064, 19.479], [4.855, 8.616, 23.606], [6.603, 0.51, 21.598], [8.352, 2.995, 18.418], [4.998, 9.533, 19.414], [1.352, 0.557, 23.556], [6.607, 5.76, 21.595], [6.608, 3.039, 21.795], [3.104, 9.763, 23.183], [5.346, 7.652, 14.136], [9.763, 10.437, 12.264], [6.345, 4.794, 16.548], [8.646, 6.973, 16.668], [2.622, 8.708, 18.49], [1.314, 8.514, 19.199], [8.353, 4.351, 19.845], [7.245, 9.781, 17.598], [9.873, 1.388, 16.417], [1.762, 3.095, 19.517], [9.009, 0.874, 15.579], [1.776, 1.902, 15.71], [7.559, 6.951, 15.858], [7.26, 10.216, 15.515], [10.462, 8.769, 18.481], [6.005, 9.124, 12.809], [2.699, 7.015, 13.615], [3.778, 6.185, 17.667], [5.498, 0.768, 15.274], [5.323, 3.932, 16.423]]}, "structure_after_r2SCAN": {"cell_angstrom": [10.5, 10.5, 29.0], "elements": "O O O O O O O O O O Si O O Si O Si O Si Si Si O O Si O Si Si O O O O O O O O O Si Si Si Si O O O O Si Si Si Si O O O O O O Si O Si Si Si O Si Si O O O Si O O O O O O O Hf O O Hf O O O Hf Hf O Hf O Hf Hf Hf Hf O Hf O O Hf O O O Hf Hf Hf O O O O O O O O O O O O Hf Hf O Hf Hf O O O Hf O O Hf O O O O O Hf O O O O O O Hf O O Hf O O O O Hf Tm O B O O B O O B B O B B Tm O O O O O O", "tags": "00000010100110011001011100111000000101111111001101010010101110101011111111121122221111221121212211222221111222121122121111112121212212212211222211111111111111111111", "positions_angstrom": [[5.554, 1.892, 6.364], [6.562, 4.452, 5.856], [10.26, 9.547, 7.802], [0.335, 1.472, 8.92], [4.855, 10.169, 7.729], [3.696, 0.195, 5.388], [9.752, 4.661, 11.537], [0.95, 10.071, 5.475], [1.382, 9.066, 12.651], [6.982, 8.707, 7.83], [5.445, 3.518, 6.658], [2.147, 0.645, 15.034], [4.504, 0.695, 11.69], [2.313, 3.588, 6.292], [0.058, 5.784, 8.067], [3.579, 7.177, 9.851], [2.038, 4.838, 12.535], [0.138, 5.9, 6.453], [1.889, 1.726, 8.524], [2.839, 8.424, 12.685], [4.656, 7.613, 8.634], [2.138, 7.112, 9.101], [1.488, 5.959, 13.532], [8.029, 3.715, 9.663], [2.177, 0.62, 5.848], [10.296, 10.442, 9.13], [7.308, 4.14, 12.136], [1.85, 1.052, 11.968], [9.182, 2.229, 11.471], [8.821, 9.131, 5.771], [3.919, 3.954, 6.201], [5.776, 3.847, 8.248], [0.394, 7.495, 6.103], [2.238, 0.575, 7.457], [6.264, 9.827, 5.588], [5.845, 10.239, 11.584], [7.304, 8.705, 6.216], [3.222, 1.567, 11.221], [0.891, 6.105, 9.397], [0.094, 6.617, 13.038], [8.828, 0.11, 9.794], [6.408, 5.685, 10.232], [3.468, 8.188, 11.182], [2.728, 4.592, 11.097], [7.601, 5.665, 6.298], [6.919, 4.729, 9.052], [8.675, 0.724, 11.288], [3.796, 9.242, 13.687], [7.612, 5.646, 7.921], [3.78, 5.71, 10.548], [9.173, 5.46, 5.852], [7.451, 8.063, 14.902], [2.057, 3.175, 7.84], [10.387, 9.056, 6.259], [0.796, 9.817, 10.241], [5.102, 0.3, 6.244], [6.797, 5.672, 11.82], [5.566, 8.991, 8.594], [1.507, 4.724, 10.021], [0.819, 10.289, 11.796], [8.55, 3.654, 11.199], [7.103, 7.134, 5.762], [5.601, 6.135, 12.72], [1.957, 2.213, 5.426], [9.681, 6.259, 11.753], [1.336, 4.87, 5.942], [5.814, 9.483, 10.131], [8.129, 6.66, 11.977], [3.45, 3.167, 11.352], [10.388, 6.872, 10.43], [2.968, 1.4, 9.65], [7.124, 0.754, 11.653], [4.0, 10.431, 15.398], [8.546, 9.605, 19.535], [8.843, 6.831, 19.478], [1.596, 7.172, 21.791], [6.763, 7.242, 18.02], [4.92, 8.733, 16.018], [8.596, 5.806, 23.267], [10.347, 4.507, 22.896], [5.099, 1.922, 21.794], [5.099, 5.803, 23.263], [10.476, 5.466, 19.205], [8.636, 1.623, 19.668], [4.903, 2.679, 17.606], [8.618, 8.199, 17.934], [6.845, 9.755, 22.893], [6.849, 4.51, 22.894], [5.197, 4.29, 18.974], [6.863, 0.307, 19.082], [6.845, 8.283, 21.501], [2.795, 2.892, 15.68], [1.596, 1.921, 21.796], [10.235, 4.017, 17.63], [1.595, 8.612, 23.316], [8.594, 0.554, 23.271], [4.808, 7.931, 17.839], [10.26, 0.101, 19.261], [10.344, 9.757, 22.894], [3.347, 3.032, 21.51], [10.347, 3.033, 21.508], [8.593, 8.612, 23.313], [5.1, 3.363, 23.321], [1.527, 4.177, 19.92], [1.564, 9.733, 19.777], [4.968, 6.772, 19.712], [9.961, 1.259, 17.529], [5.093, 0.553, 23.266], [10.347, 8.282, 21.504], [3.346, 8.284, 21.504], [6.816, 1.93, 17.775], [8.596, 7.171, 21.789], [3.369, 5.462, 19.091], [1.559, 5.649, 17.863], [5.096, 7.171, 21.79], [3.348, 4.507, 22.896], [1.727, 1.793, 19.55], [1.597, 5.802, 23.264], [7.434, 4.611, 17.372], [6.816, 5.582, 19.189], [1.221, 5.367, 14.988], [0.563, 2.294, 15.709], [1.439, 4.225, 16.491], [1.502, 7.216, 19.666], [8.597, 3.364, 23.321], [3.842, 0.844, 17.358], [10.344, 5.754, 21.309], [6.824, 5.902, 15.467], [8.597, 1.92, 21.796], [5.001, 1.575, 19.59], [1.596, 3.36, 23.324], [3.339, 0.505, 21.31], [2.903, 3.432, 18.223], [3.346, 5.756, 21.31], [10.342, 0.504, 21.311], [3.452, 0.068, 19.221], [5.096, 8.611, 23.317], [6.844, 0.505, 21.31], [8.575, 2.993, 18.155], [5.229, 9.546, 19.153], [1.593, 0.552, 23.268], [6.848, 5.755, 21.306], [6.849, 3.034, 21.507], [3.345, 9.758, 22.894], [5.468, 7.678, 14.035], [9.759, 10.461, 12.256], [6.572, 4.794, 16.279], [8.901, 6.934, 16.387], [2.854, 8.709, 18.228], [1.537, 8.513, 18.921], [8.565, 4.337, 19.591], [7.47, 9.798, 17.283], [10.029, 1.401, 16.127], [2.012, 3.093, 19.238], [9.1, 0.943, 15.322], [1.906, 1.893, 15.406], [7.798, 6.939, 15.595], [7.365, 10.255, 15.102], [10.697, 8.764, 18.193], [6.191, 9.305, 12.86], [2.709, 7.042, 13.544], [4.015, 6.209, 17.394], [5.603, 0.885, 15.111], [5.545, 3.94, 16.155]]}, "notes_on_the_results": {"known_limit": "Where our DFT code holds a lanthanide's 4f shell in the core, it uses pslibrary's PAW files with an added f projector. That projector was set by agreement with VASP, so a repeat in VASP isn't wholly independent. "}, "run_times": ["melt and quench of 2 cells with the learned potential PET-MAD, 64 runs (164 atoms): 2,099 to 4,952 s each on 4 vCPUs (AMD EPYC, Intel Xeon).", "r²SCAN relaxation in our DFT code, 128 runs (164 atoms): 104 to 811 s each on 16 vCPUs (AMD EPYC, Intel Xeon).", "HSE06 single point in our DFT code, 4 runs (164 atoms): 453 to 1,046 s each on 16 vCPUs (AMD EPYC, Intel Xeon)."]}